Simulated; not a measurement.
{"step": "Si• + H₂O → Si–OH + H", "site": "a dangling bond on Si, backed by three Si (a centre of the Pb family)", "place": "0.9 Å into the Si₀.₇₅Ge₀.₂₅ from interface 1, strained Si₀.₇₅Ge₀.₂₅(110) under SiO₂", "stack": "SiO₂ on strained Si₀.₇₅Ge₀.₂₅(110)", "series": ["a molecule that passivates one dangling bond and frees an H atom (at H121, a dangling bond on Si, backed by three Si (a centre of the Pb family)) in a stack of SiO₂ on strained Si₀.₇₅Ge₀.₂₅(110), by the molecule", "the step X• + H₂O → X–OH + H (X is the site's own atom), at the dangling bonds in a stack of SiO₂ on strained Si₀.₇₅Ge₀.₂₅(110)", "X• + H₂O → X–OH + H (X is the site's own atom), at the dangling bond that H121 leaves in a stack of SiO₂ on Si(110), and in stacks of the same bonding, by the channel's share of Ge"], "model": "The clean cell has 231 atoms and is 10.9 × 11.5 Å in the plane. It repeats 19 Å of Si₀.₇₅Ge₀.₂₅ and 12 Å of amorphous SiO₂, with no vacuum. In the plane the Si₀.₇₅Ge₀.₂₅ has r²SCAN's lattice constant of Si (a = 5.444 Å). The alloy has its share of Ge in each plane, at random, but its atoms that bond to the film's anions are all Si, and so are those that bear H. Its band edges are those of a 16-atom cell, which in r²SCAN lay within 0.06 eV (about 10% of the gap) of the mean of six random 64-atom ones. The film is one small, fully bonded network of about 2.3 g/cm³, which stands in for the glass. The channel's atoms with one, two and three bonds to O number 10, 1 and 0 at interface 1, and 10, 0 and 0 at interface 2. The cell has the bonds of a model of SiO₂ on Si(110). That is one of 48 networks that were annealed by switching bonds under a model of springs, with six H atoms on chosen sorts of site. The learned potential PET-MAD relaxed the lowest, and r²SCAN chose among eight for a low energy, a clean gap, a small field in the channel and a usual density. The cell was aged until 47 anneals and pushes with PET-MAD proposed nothing that r²SCAN put 0.01 eV lower. r²SCAN then relaxed its atoms and its period. A real interface has many local structures, and this is only one.", "method": "Plane-wave PAW DFT in our DFT code, with waves that fade out about a cutoff of 510 eV and end at 561, the one k-point (¼, ¼, ¼) and 0.01 eV of Gaussian smearing. A model of springs sketched routes for this step, with its possible partners and the sides from which they meet. PET-MAD and another learned potential followed those, and proposed 8 routes. The meta-GGA r²SCAN took a single point at each one's top, and relaxed the ends of each, with all atoms free in a fixed lattice. It ran a climbing-image nudged elastic band of five inner images on 4 of them, and the one with about the lowest top is given, with a preference for the named bonds and for low ends. The screened hybrid HSE06 then relaxed that route's ends and band again. The values in the double range-separated hybrid HISS and the long-range corrected hybrid LC-ωPBE are single points on HSE06's structures. The values in r²SCAN+rVV10 and the GGA RPBE are single points on r²SCAN's structures. The periodic images of each stage's fitted dipole are removed by this study's own model of layered dielectrics. Every functional's start, top and end were solved with a search for lower electronic states. This is one step at one site of one model, and another mechanism can be lower. The energies have no vibrations, tunnelling or temperature.", "known_errors": "Against 10 measured activation energies of H₂'s reaction with dangling bonds and of the H's loss, with zero-point terms, HSE06 was 0.35 eV off on average (16% of their size). That missed our marks, but beat predicting no change between like cases. The others' mean misses were: HISS 0.36 eV (17%), r²SCAN 0.39 eV (18%). At the Si and Ge of a channel, its barriers counted from H₂ in the gas were on average 0.33 eV too low (21%), and its energies to free an H atom 0.48 eV too high (18%). Some of the measured barriers count from H₂ dissolved in the oxide, which could move that first error by 0.1 eV (6%) either way. Those are all in Si, SiGe, SiC or SiO₂, and no other material's, passivant's or step's energy was checked. In 162 cases drawn at random, a wider search from another seed found a top over 0.1 eV lower in r²SCAN for 11, by up to 1.05 eV (65% of its barrier). In 124 cases, VASP's r²SCAN barrier on the same structures differed by 0.01 eV on average (0.9%). A site alone was relaxed once from the clean stack's structure, with no search for lower forms. ", "notes": ["In HSE06 and r²SCAN the step between the relaxed ends differs from its name, as Si110–O232 is bonded at both ends.", "In HSE06 and r²SCAN the H that is given off ends bonded to Si109, and not as a free atom.", "In HSE06, HISS, LC-ωPBE, r²SCAN, r²SCAN+rVV10 and RPBE the start has an electron in the stack's own bands, or on atoms further from the site. Its energy then may depend on this thin cell, so no barrier or reaction energy uses it."], "conventions": "The reaction energy is the end's less the start's. Each is this route's own local minimum, with the reactants or the products side by side, and their lowest form can lie well under it. Atoms keep their numbers in the clean stack, but for added ones and the site's own H, which follow those, and z runs across the layers. Each near atom is given in one periodic image, so a bond may cross the cell's edge. An IAO charge is an atom's charge in our DFT code's intrinsic atomic orbitals.", "bonds_in_HSE06": {"broken": ["Si109–Si118", "O232–H234"], "formed": ["Si109–H234"]}, "reverse_barrier_eV": {"HSE06": 0.75, "HISS": 0.96, "LC-ωPBE": 1.02, "r²SCAN": 0.77, "r²SCAN+rVV10": 0.75, "RPBE": 0.58}, "eV over the neutral dangling bond alone and H₂O in the gas": {"top": {"HSE06": 0.91, "HISS": 1.06, "LC-ωPBE": 1.11, "r²SCAN": 0.63, "r²SCAN+rVV10": 0.43, "RPBE": 1.13}, "end": {"HSE06": 0.16, "HISS": 0.1, "LC-ωPBE": 0.09, "r²SCAN": -0.13, "r²SCAN+rVV10": -0.33, "RPBE": 0.54}}, "paths": {"HSE06": {"distance_along_it_angstrom": [0.0, 0.76, 1.51, 2.22, 3.13, 3.78, 4.67], "uncorrected_energy_eV": [0.0, 0.22, 0.87, 0.34, 0.17, 0.14, 0.12], "lengths_angstrom": {"Si109–Si118": [2.35, 2.32, 2.39, 2.46, 2.82, 2.86, 2.95], "Si109–H234": [2.78, 2.58, 1.94, 1.53, 1.49, 1.5, 1.49], "Si110–O232": [1.85, 1.88, 1.74, 1.65, 1.65, 1.65, 1.65], "O232–H234": [1.0, 0.98, 1.32, 2.21, 2.34, 2.4, 2.35]}}, "r²SCAN": {"distance_along_it_angstrom": [0.0, 0.77, 1.5, 2.36, 2.55, 3.32, 4.43], "uncorrected_energy_eV": [0.0, 0.22, 0.76, 0.11, 0.1, 0.02, -0.01], "lengths_angstrom": {"Si109–Si118": [2.35, 2.33, 2.39, 2.54, 2.56, 2.82, 2.92], "Si109–H234": [2.78, 2.57, 1.96, 1.51, 1.51, 1.51, 1.5], "Si110–O232": [1.86, 1.89, 1.76, 1.65, 1.65, 1.66, 1.66], "O232–H234": [1.0, 0.98, 1.31, 2.27, 2.34, 2.4, 2.39]}}}, "hydrogen's_vibrations_in_r²SCAN": {"moving_atoms_with_all_others_held": ["H234"], "harmonic_modes_per_cm": {"start": [847, 1262, 2965], "top": ["1058i", 846, 937], "end": [645, 888, 2114]}, "zero_point_energy_to_add_eV": {"barrier": {"H": -0.204, "D": -0.144}, "reverse_barrier": {"H": -0.115, "D": -0.082}, "reaction_energy": {"H": -0.089, "D": -0.063}}}, "rates": {"about": "Estimates as (kT/h) exp(−barrier/kT), with any zero-point term above, and with no entropy or tunnelling. They are for atoms that already lie as at that end, so the supply of a reactant isn't in them. A barrier under 0.15 eV has none, nor has a path with no top between its ends, or an end that is held or that lies over a dip. The isotope ratio is from the harmonic partition functions of the modes above. An error of 0.1 eV is a factor of 18 at 125 °C, and of 6 at 400 °C.", "reverse at 125 °C": {"log10_per_second": {"HSE06": 4.9, "HISS": 2.2, "LC-ωPBE": 1.5, "r²SCAN": 4.6, "r²SCAN+rVV10": 4.9, "RPBE": 7.0}, "spread_in_decades": 5.5, "rate_over_that_with_D_for_every_moving_H": 2.8}, "reverse at 400 °C": {"log10_per_second": {"HSE06": 8.4, "HISS": 6.8, "LC-ωPBE": 6.4, "r²SCAN": 8.2, "r²SCAN+rVV10": 8.4, "RPBE": 9.7}, "spread_in_decades": 3.3, "rate_over_that_with_D_for_every_moving_H": 1.9}}, "electrons_in_HSE06": {"gap of Si₀.₇₅Ge₀.₂₅, eV": 0.9, "start": {"iao_charges": {"O232": -0.65, "H233": 0.4, "H234": 0.4, "Si110": 0.31}, "hirshfeld_spins": {"Si110": 0.04, "Si119": 0.03, "Si102": 0.02, "Si100": 0.02}}, "top": {"iao_charges": {"O232": -0.69, "H233": 0.39, "H234": 0.14, "Si110": 0.39}, "hirshfeld_spins": {"H234": 0.17, "Si109": 0.16, "O232": 0.13, "Si100": 0.09}, "localised orbitals over the valence edge of Si₀.₇₅Ge₀.₂₅": [{"eV": 0.21, "spin": "up", "filling": 1.0, "largest_shares": {"H234": 0.2, "Si109": 0.09, "Si100": 0.09, "O232": 0.09}}]}, "end": {"iao_charges": {"O232": -0.82, "H233": 0.4, "H234": -0.13, "Si110": 0.52}, "hirshfeld_spins": {"Si118": 0.4, "Si109": 0.1, "Si107": 0.07}}}, "ends_in_HSE06": {"start": [{"atom": "O232", "bonds_angstrom": {"H234": 0.996, "H233": 1.006, "Si110": 1.847}, "bond_angles_degrees": [106.0, 116.9, 118.1]}, {"atom": "H233", "bonds_angstrom": {"O232": 1.006}}, {"atom": "H234", "bonds_angstrom": {"O232": 0.996}}, {"atom": "Si110", "bonds_angstrom": {"O232": 1.847, "Si99": 2.338, "Si120": 2.343, "Si111": 2.359}, "bond_angles_degrees": [100.0, 109.5, 110.2, 111.8, 111.9, 112.8]}], "end": [{"atom": "O232", "bonds_angstrom": {"H233": 0.958, "Si110": 1.651}, "bond_angles_degrees": [122.1]}, {"atom": "H233", "bonds_angstrom": {"O232": 0.958}}, {"atom": "H234", "bonds_angstrom": {"Si109": 1.494}}, {"atom": "Si110", "bonds_angstrom": {"O232": 1.651, "Si120": 2.324, "Si111": 2.344, "Si99": 2.4}, "bond_angles_degrees": [98.7, 106.0, 108.4, 111.3, 114.4, 118.2]}]}, "near_atoms_in_HSE06_angstrom": {"start": {"H234": [0.5, 0.03, 0.76], "O232": [1.11, 0.81, 0.69], "H233": [0.51, 1.62, 0.74], "Si109": [-1.72, -1.1, -0.47], "O197": [-0.68, -1.23, 0.86], "Si110": [2.4, 0.8, -0.63], "Si100": [-0.38, -1.08, -2.41], "Si99": [1.04, 0.79, -2.53], "O186": [-0.51, 2.9, 0.75], "Si112": [-2.92, 0.97, -0.52], "Si154": [0.07, -2.29, 1.88], "O227": [1.42, -2.71, 1.1], "Si119": [-1.51, 2.83, -0.65], "O222": [0.23, -1.46, 3.25], "Si97": [-0.27, 2.74, -2.58], "Si111": [3.7, -1.15, -0.48], "O223": [1.3, 0.75, 3.87], "Si118": [-3.19, -2.93, -0.52], "Si157": [0.23, 4.01, 1.74], "O182": [0.78, 3.18, 2.99], "Si156": [0.33, -0.4, 4.46], "Si120": [3.71, 2.74, -0.46], "O170": [4.68, -1.18, 0.85], "Si136": [1.61, 2.32, 4.06], "O226": [1.43, 4.67, 0.9], "O179": [4.67, 2.69, 0.88]}, "top, those over 0.1 Å from the start": {"H234": [0.0, 0.0, 0.0], "O232": [1.03, 0.64, 0.54], "H233": [0.55, 1.47, 0.75], "Si109": [-1.61, -1.04, -0.32], "O197": [-1.12, -1.68, 1.14], "Si154": [0.04, -2.41, 1.99], "O227": [1.35, -2.63, 1.06], "O222": [0.25, -1.53, 3.32]}, "end, those over 0.1 Å from the start": {"H234": [-0.32, 0.29, 0.27], "O232": [1.76, 1.07, 1.02], "H233": [1.57, 0.34, 1.6], "Si109": [-1.34, -0.68, -0.23], "O197": [-1.21, -1.86, 0.94], "Si110": [2.48, 0.85, -0.45], "Si99": [1.09, 0.79, -2.4], "O186": [-0.73, 2.89, 0.76], "Si112": [-3.02, 0.96, -0.55], "Si154": [-0.02, -2.42, 1.91], "O227": [1.34, -2.55, 1.03], "O222": [0.11, -1.45, 3.18], "Si157": [0.14, 3.86, 1.71], "O182": [0.72, 3.1, 2.99], "O226": [1.32, 4.54, 0.85], "O179": [4.68, 2.83, 0.85]}}, "other_routes_in_r²SCAN": ["Its top lies 0.33 eV over the given one's, and in it Si110–O232 doesn't change as named.", "Its top lies 0.00 eV over the given one's, and in it Si110–O232 doesn't change as named.", "Its top lies 0.35 eV over the given one's, and in it Si110–O232 doesn't change as named."], "run_times": ["r²SCAN relaxation in our DFT code (231 atoms): 51 s on 16 vCPUs (AMD EPYC).", "r²SCAN single point with a search for lower states in our DFT code, 2 runs (230 to 231 atoms): 155 to 183 s each on 16 vCPUs (AMD EPYC).", "sketches of the reaction's routes from a model of springs: 5 s on 2 vCPUs (AMD EPYC).", "searches for saddles and their ends with a learned potential, and not DFT (233 atoms): 71 s on one shared H100.", "r²SCAN single point in our DFT code, 8 runs (233 atoms): 79 to 172 s each on 16 vCPUs (AMD EPYC, Intel Xeon).", "r²SCAN relaxation of a reaction's end in our DFT code, 17 runs (230 to 233 atoms): 157 to 914 s each on 16 vCPUs (AMD EPYC, AMD EPYC 9755, Intel Xeon).", "search of the reaction's routes with the learned potential PET-MAD (233 atoms): 1,072 s on 16 vCPUs (AMD EPYC).", "r²SCAN elastic band in our DFT code, 3 runs (233 atoms): 2,138 to 5,726 s each on 32 vCPUs (Intel Xeon).", "r²SCAN elastic band in our DFT code (233 atoms): 115 s on one H100.", "r²SCAN single point with a search for lower states in our DFT code, 3 runs (233 atoms): 13 to 18 s each on one H100.", "HSE06 relaxation in our DFT code (231 atoms): 279 s on 16 vCPUs (AMD EPYC).", "HSE06 single point with a search for lower states in our DFT code, 2 runs (230 to 231 atoms): 31 to 41 s each on one H200.", "HSE06 relaxation of a reaction's end in our DFT code, 2 runs (233 atoms): 21 to 26 s each on one H100.", "HSE06 elastic band in our DFT code (233 atoms): 259 s on one H100.", "HSE06 single point with a search for lower states in our DFT code, 3 runs (233 atoms): 37 to 41 s each on one H100.", "HSE06 relaxation of a reaction's end in our DFT code (230 atoms): 20 s on one H200.", "HISS single point with a search for lower states in our DFT code, 3 runs (233 atoms): 49 to 53 s each on one H100.", "HISS single point with a search for lower states in our DFT code, 2 runs (230 to 231 atoms): 47 to 48 s each on one H200.", "RPBE single point with a search for lower states in our DFT code, 3 runs (233 atoms): 12 to 16 s each on one H100.", "RPBE single point with a search for lower states in our DFT code, 2 runs (230 to 231 atoms): 116 to 239 s each on 16 vCPUs (AMD EPYC, Intel Xeon).", "r²SCAN+rVV10 single point with a search for lower states in our DFT code, 3 runs (233 atoms): 13 to 19 s each on one H100.", "r²SCAN+rVV10 single point with a search for lower states in our DFT code, 2 runs (230 to 231 atoms): 125 to 337 s each on 16 vCPUs (AMD EPYC, Intel Xeon).", "LC-ωPBE single point with a search for lower states in our DFT code, 3 runs (233 atoms): 72 to 132 s each on one H100.", "LC-ωPBE single point with a search for lower states in our DFT code, 2 runs (230 to 231 atoms): 66 to 74 s each on one H200.", "r²SCAN displacements of hydrogen in our DFT code, 3 runs (233 atoms): 426 to 473 s each on 16 vCPUs (Intel Xeon)."]}